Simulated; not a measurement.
{"formula": "Na2MnFe2(PO4)3", "space_group": "C2/c", "property": "magnetic ground state among collinear orders", "method": {"name": "r²SCAN+U (U = 1.7 eV on Mn and 2.5 eV on Fe)", "program": "dft", "known_error": "On oxides and halides with a U in our tests, it told rightly whether a magnet has a net moment or is an antiferromagnet in 158 of 184, missed measured ordered moments by 0.3 μB on average, and gave an order to 10 of 11 that really have none. Its competing phases and elements may have used one too. Put on one zero, their energies agreed within 0.13 meV per atom in nine of ten, but about one magnetic run in fifty ended in another state."}, "notes": ["The moments are spins alone, and a site's is that within a sphere whose radius is about 0.4 of its atom's shortest bond.", "A label such as O2 counts that element's sites, in the structure's order.", "In our tests on oxides, the gap in r²SCAN with a U missed measured ones by 0.5 eV on average, and was about as often too wide as too narrow."], "caution": "Some of these results are doubtful; see the notes after them.", "structure": {"cell": {"a": 11.897, "b": 12.506, "c": 6.535, "beta": 114.01}, "sites": [["Na", "4a", 0, 0, 0], ["Na", "4e", 0, 0.4817, 0.25], ["Mn", "4e", 0, 0.7698, 0.25], ["Fe", "8f", 0.221, 0.3374, 0.627], ["P", "4e", 0, 0.2123, 0.25], ["P", "8f", 0.2347, 0.3936, 0.1191], ["O", "8f", 0.0432, 0.2841, 0.4615], ["O", "8f", 0.1011, 0.1373, 0.2478], ["O", "8f", 0.1285, 0.096, 0.8299], ["O", "8f", 0.1636, 0.3359, 0.8921], ["O", "8f", 0.1706, 0.4978, 0.6059], ["O", "8f", 0.2223, 0.326, 0.3085]], "relaxed_in": "r²SCAN+U (U = 1.7 eV on Mn and 2.5 eV on Fe)", "starting_structure": "a calculated one from the Materials Cloud three-dimensional crystals database, as copied in the data set Massive Atomic Diversity"}, "values": {"magnetic_order": "antiferromagnetic", "kind_of_order_is_decided_in_this_method": true, "net_moment_μB_per_formula_unit": 0.0, "site_moments_μB": {"Mn": [4.3, -4.3], "Fe": [3.75, -3.75], "O2": [0.05, -0.05], "O5": [0.04, -0.04], "O6": [0.09, -0.09]}, "list_of_orders": [{"order": "spins opposed in none of the Fe–Fe pairs at 2.99 Å, none of the Fe–Mn pairs at 3.33 Å, all at 4.16 Å and all of the Mn–Mn pairs at 5.52 Å", "energy_meV_per_magnetic_atom": -6.2}, {"order": "the ground state's order (spins opposed in none of the Fe–Fe pairs at 2.99 Å, all of the Fe–Mn pairs at 3.33 Å, none at 4.16 Å and all of the Mn–Mn pairs at 5.52 Å)", "energy_meV_per_magnetic_atom": -6.1}, {"order": "spins opposed in none of the Fe–Fe pairs at 2.99 Å, half of the Fe–Mn pairs at 3.33 Å, half at 4.16 Å and all of the Mn–Mn pairs at 5.52 Å", "energy_meV_per_magnetic_atom": -5.1}, {"order": "Fe opposed to Mn (spins opposed in none of the Fe–Fe pairs at 2.99 Å, all of the Fe–Mn pairs at 3.33 Å, all at 4.16 Å and none of the Mn–Mn pairs at 5.52 Å)", "energy_meV_per_magnetic_atom": -2.2}, {"order": "parallel spins", "energy_meV_per_magnetic_atom": 0}, {"order": "spins opposed in all of the Fe–Fe pairs at 2.99 Å, half of the Fe–Mn pairs at 3.33 Å, half at 4.16 Å and all of the Mn–Mn pairs at 5.52 Å", "energy_meV_per_magnetic_atom": 73}]}, "ground_state": {"method": "r²SCAN+U", "program": "dft", "energy_above_hull_meV_per_atom": 0}, "notes_on_the_results": {"notes": ["By their coarse meshes of k-points, the list's energies can be several meV off.", "Spins are parallel out to 2.99 Å, and opposed in all of the Fe–Mn pairs at 3.33 Å and in none at 4.16 Å.", "This is the lowest state found from 22 collinear starts. The list's distances and energies, per Mn or Fe atom, are from rougher runs with fewer k-points, on the structure relaxed from parallel spins. With the full k-points, and relaxed only where that promised a gain, this state lies 6.1 meV per Mn or Fe atom below parallel spins. Relaxing this order promised next to no gain, so its structure is the one to which the parallel start relaxed. The order that is lowest in the list has no final run to set against this one, so the pattern of the opposed spins is in doubt. The list leaves out further states, from −4.8 up. In the list, the state at +73 is a metal."]}}